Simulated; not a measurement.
{"formula": "Cu2CdGeSeS3", "space_group": "Cm", "property": "point defect", "of": {"defect": "Ge vacancy"}, "method": {"name": "HSE06 supercell at one k-point, with the atoms held where r²SCAN left them after a search in PBEsol, and corrected for its size", "program": "VASP 6.6.1, with our DFT code for the band gap and the permittivities, and pydefect 0.10.1 for the correction"}, "notes": ["Charges from +2 to −4 were calculated, in a supercell of 48 atoms whose images lie 10.3 Å apart. There, at one mean-value k-point, away from Γ, VASP relaxed 48 defect structures with PBEsol, and then, with r²SCAN, the best at each charge that the defect held. A relaxation stops, often at its first step in the second functional, once it is predicted to gain under 4 meV more in the first or 8 meV in the second, and that gain is counted. One that runs out of steps may have up to 50 meV left. The size correction (after Kumagai and Oba) uses a static permittivity of 11.4 to 11.7 by axis.", "At a charge of −2 or above, the vacancy's holes can bond the anions around it in many ways. So further starting structures brought those anions together, or moved one towards the empty site. The most promising new structures, if any, were also relaxed in r²SCAN, and count where it finds them clearly lower. A still lower one isn't ruled out.", "The remaining notes are on the crystal's structure and ground state.", "r²SCAN puts Cu's and Ag's filled d levels too high, so such a compound's gap is typically 0.6 to 1.1 eV too narrow, and can close."], "caution": "Some of these results are doubtful; see the notes after them.", "structure": {"cell": {"a": 7.872, "b": 7.862, "c": 6.581, "beta": 126.17}, "sites": [["Cu", "4b", 0, 0.2353, 0], ["Cd", "2a", 0.4909, 0, 0.4775], ["Ge", "2a", 0.9838, 0, 0.4829], ["Se", "2a", 0.3571, 0, 0.762], ["S", "2a", 0.8914, 0, 0.7488], ["S", "4b", 0.3561, 0.2743, 0.2184]], "relaxed_in": "r²SCAN", "starting_structure": "a calculated one from the Open Quantum Materials Database"}, "values": {"host_band_gap_eV": 1.41, "stable_charges": null, "transition_levels": [{"charges": "+2/+1", "above_valence_band_eV": 0.41, "below_conduction_band_eV": 1.0}, {"charges": "+1/0", "above_valence_band_eV": null, "below_conduction_band_eV": null}, {"charges": "0/-1", "above_valence_band_eV": null, "below_conduction_band_eV": null}, {"charges": "-1/-2", "above_valence_band_eV": 1.06, "below_conduction_band_eV": 0.35}]}, "ground_state": {"method": "r²SCAN", "program": "our DFT code", "energy_above_hull_meV_per_atom": 14, "magnetic_order": "none"}, "notes_on_the_results": {"notes": ["VASP then ran HSE06 on seven of the defect's structures and on the perfect cell, with the atoms held. Those are the states that were stable in r²SCAN or might become so, and the hybrid hasn't tested any other charge. The valence-band top is the perfect cell's highest level, moved by r²SCAN's step from its k-point to the true top, and the gap of 1.4 eV is HSE06's by our DFT code.", "The study in r²SCAN has these doubts. The closed shell at a charge of 0 came out unstable beside a stable open one, from whose structure it wasn't started. So a lower form or spin of it may have been missed, and its energy and levels aren't settled. That charge may be the lowest in mid-gap, so the energy there isn't settled. The hybrid ran only on its structures, so a level beside a charge of 0 isn't settled here either.", "As the Fermi level rises through the gap, the defect's charge seems to go from +2 to +1, then 0, then −1, then −2. (+2/+1) lies 0.41 eV above the valence-band top and 1.00 eV below the conduction-band bottom. (+1/0) isn't settled, and came out 0.79 eV above the valence-band top and 0.62 eV below the conduction-band bottom. (0/−1) isn't settled, and came out 0.80 eV above the valence-band top and 0.61 eV below the conduction-band bottom. (−1/−2) lies 1.06 eV above the valence-band top and 0.35 eV below the conduction-band bottom.", "Counting from the valence-band top, the study from r²SCAN's energies, in the same gap, has (+2/+1) at 0.46 eV; (+1/−1) at 0.69 eV; (−1/−2) at 1.18 eV. Not all of that study's levels are settled.", "At a charge of −2, with two unpaired electrons and 53% of the atoms' spin on two S, one Se and two Cu, its 3 nearest S (at first 2.26 Å away) move by under 0.05 Å on average, and its nearest Se (at first 2.37 Å away) moves about 0.25 Å inwards. At a charge of −1, with three unpaired electrons and 60% of the atoms' spin on three S, one Se and three Cu, its 3 nearest S (at first 2.26 Å away) move by under 0.05 Å on average, and its nearest Se (at first 2.37 Å away) moves about 0.25 Å inwards. At a charge of 0, one Se atom nearby moves 2.8 Å, into the empty site, and then has 3 S at 2.41 to 2.52 Å. At a charge of +1, with one unpaired electron and 58% of the atoms' spin on two S and one Se, one Se atom nearby moves 2.5 Å, into the empty site, and then has 3 S at 2.34 to 2.47 Å. At a charge of +2, one Se atom nearby moves 2.3 Å, into the empty site, and then has 3 S at 2.31 to 2.35 Å.", "Each charge's spin was chosen at a k-point that splits degenerate levels, and in PBEsol unless another came close there, so a higher one may be the true one. At a charge of 0, +1 and +2 it has in effect become Se on Ge's site beside a vacancy of Se. No barrier to that change was calculated, so a plain vacancy may persist, with other levels. Only the nearest neighbours are listed, so longer bonds may be left out."], "on_the_method": {"known_error": "This sort of defect wasn't checked systematically, but donors' levels deeper than 0.1 eV were 0.3 eV from measured ones on average, and anion vacancies' 0.5 eV."}}, "run_times": {"this_property": ["Our DFT code, r²SCAN single point (8 atoms, 60 k-points): 10 s on 4 vCPUs (Intel Xeon 6975P-C).", "Our DFT code, HSE06 single point with band energies (8 atoms, 100 k-points, bands at 2 k-points): 41 s on 16 vCPUs (AMD EPYC).", "Our DFT code, r²SCAN single point with band energies (8 atoms, 128 k-points, bands at 4 k-points): 9 s on 4 vCPUs (AMD EPYC).", "Our DFT code, r²SCAN DFPT Γ-point phonons, permittivity and Born charges with their ground state (8 atoms, 245 k-points, further k-points of its own for the field's response): 5.5 min on 4 vCPUs (AMD EPYC 9R45).", "pydefect, finite-size charge corrections, 50 runs: 2 to 3 s each on 4 vCPUs, summing to 1.7 min.", "Its runs, timed or not, include those on the perfect crystal, and the semilocal search for the defect's structures."]}}